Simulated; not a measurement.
{"formula": "La3Sb2Se", "space_group": "Fddd", "property": "relaxed structure and formation energy", "method": {"name": "r²SCAN+rVV10", "program": "dft", "known_error": "On compounds with a large volume per atom in our tests, it missed measured formation enthalpies by 0.06 eV per atom and volumes by 1.7% on average. Its competing phases and elements may have used any of our builds. Put on one zero, their energies agreed within 0.13 meV per atom in nine of ten, but about one magnetic run in fifty ended in another state."}, "notes": ["A learned potential took the relaxation's first steps, and DFT finished it. No distortion of lower symmetry was looked for, except any that an order of spins or orbitals brings, so the crystal may be unstable against one.", "The values with spin–orbit coupling rest on a further run, with no atom moved. All the others leave it out.", "The hull is built from a list of measured and predicted phases of these elements, in the same method. Most of those were relaxed by a learned potential and then loosely by DFT, which in a few left the potential's cell as it was.", "The states at the Fermi level are averaged over about 0.1 eV.", "A label such as La1 counts that element's sites, in the structure's order.", "The formation energy is relative to double hcp La, rhombohedral Sb and trigonal Se.", "Our list of phases has no other structure of this formula, so none was compared."], "structure": {"origin_choice": 2, "cell": {"a": 9.028, "b": 12.77, "c": 27.104}, "sites": [["La", "16e", 0.3684, 0.125, 0.125], ["La", "32h", 0.1222, 0.3725, 0.2096], ["Sb", "16g", 0.125, 0.125, 0.3757], ["Sb", "16g", 0.125, 0.125, 0.5425], ["Se", "16g", 0.125, 0.125, 0.0416]], "relaxed_in": "r²SCAN+rVV10", "before_relaxation": {"source": "a calculated one from the Alexandria database", "space_group": "Fddd", "origin_choice": 2, "cell": {"a": 9.04, "b": 12.807, "c": 27.197}, "sites": [["La", "16e", 0.3676, 0.125, 0.125], ["La", "32h", 0.122, 0.3723, 0.2097], ["Sb", "16g", 0.125, 0.125, 0.3758], ["Sb", "16g", 0.125, 0.125, 0.5427], ["Se", "16g", 0.125, 0.125, 0.0416]]}}, "values": {"formation_energy_eV_per_atom": -1.783, "energy_above_hull_meV_per_atom": 0, "cohesive_energy_eV_per_atom": 5.28, "band_gap_eV": 0.0, "states_at_fermi_level_per_eV_per_atom": 0.34, "unenhanced_sommerfeld_coefficient_mJ_per_K2_per_mol_of_atoms": 0.79, "density_g_per_cm3": 6.28, "volume_Å3_per_atom": 32.55, "magnetic_order": "none", "formation_energy_with_spin_orbit_eV_per_atom": -1.786, "band_gap_with_spin_orbit_eV": 0.0, "states_at_fermi_level_with_spin_orbit_per_eV_per_atom": 0.34, "dimensions_of_bonding": 3, "is_polar": false, "nearest_neighbours_Å": {"La–Se": 3.15, "La–Sb": 3.19}, "neighbours": {"La1": "2 Se at 3.15 Å and 4 Sb (2 at 3.19 and 2 at 3.22 Å)", "La2": "2 Se at 3.15 and 3.16 Å and 4 Sb (1 at 3.20, 1 at 3.21 and 2 at 3.22 Å)", "Sb1": "6 La (2 at 3.19, 2 at 3.21 and 2 at 3.22 Å) [octahedron]", "Sb2": "6 La (2 at 3.20 and 4 at 3.22 Å) [octahedron]", "Se": "6 La (4 at 3.15 and 2 at 3.16 Å) [SeLa₆ octahedron]"}, "lowest_mixture_of_other_formulas": [{"formula": "La6Sb5Se", "space_group": "C2/m", "share_of_atoms": 0.8, "formation_energy_eV_per_atom": -1.66, "structure_is_from": "Alexandria"}, {"formula": "LaSe", "space_group": "Fm-3m", "share_of_atoms": 0.2, "formation_energy_eV_per_atom": -2.274, "structure_is_from": "the Materials Project"}], "energy_above_that_mixture_meV_per_atom": 0}, "notes_on_the_results": {"notes": ["The relaxed crystal is itself among the listed phases, one from Alexandria.", "No lower state came from starting with parallel spins."]}, "run_times": {"relaxation_and_ground_state": ["The learned potential PET-MAD, first guess at the structure, which DFT may not use (24 atoms): 17 s on 4 vCPUs (AMD EPYC).", "r²SCAN+rVV10 single point, 5 runs (24 atoms): from 22 s (48 k-points, light settings) to 2.6 min (135 k-points) on 4 vCPUs, summing to 5.3 min.", "r²SCAN+rVV10 relaxation (24 atoms, 48 k-points, 4 steps): 39 s on 4 vCPUs (AMD EPYC 9R45).", "r²SCAN+rVV10 single point with band energies (24 atoms, 75 k-points, bands at 70 k-points): 4 s on one H100 GPU.", "r²SCAN+rVV10 single point with density of states (24 atoms, 32 k-points, 256-point k-mesh for the density of states): 4 s on one H100 GPU.", "r²SCAN+rVV10+SOC single point with density of states (24 atoms, 32 k-points, 256-point k-mesh for the density of states): 7 s on one H100 GPU.", "Together these used 25 vCPU-minutes and 15 s of an H100."]}}